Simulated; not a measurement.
{"formula": "AgCuP2O6", "space_group": "C2/c", "property": "band gap under pressure", "method": {"name": "r²SCAN, from cells of slightly less and more volume with the shape and atoms relaxed, at 0 K", "program": "dft", "known_error": "In our tests of r²SCAN on nine mostly stiff crystals without moments, the gap's dE/d ln V was on average 1.0 eV from the measured one and its dE/dP 7 meV per GPa, though a soft crystal's error per GPa can be many times that."}, "notes": ["The remaining notes are on the crystal's structure and ground state.", "r²SCAN binds monovalent Cu in oxides too weakly against divalent Cu and the metal, by about 0.1 eV for each Cu atom in our test against measurement. So it makes Cu₂O unstable against CuO and Cu, though the real one is stable.", "r²SCAN puts Cu's and Ag's filled d levels too high, so such a compound's gap is typically 0.8 to 1.5 eV too narrow, and can close."], "caution": "Some of these results are doubtful; see the notes after them.", "structure": {"cell": {"a": 10.703, "b": 10.682, "c": 4.721, "beta": 106.02}, "sites": [["Ag", "4e", 0, 0.1127, 0.25], ["Cu", "4e", 0, 0.7195, 0.25], ["P", "8f", 0.2093, 0.4187, 0.2155], ["O", "8f", 0.1307, 0.3043, 0.1038], ["O", "8f", 0.1465, 0.0898, 0.7051], ["O", "8f", 0.16, 0.4675, 0.4871]], "relaxed_in": "r²SCAN", "starting_structure": "a calculated one from the Alexandria database"}, "values": {"gap_slope_with_pressure_meV_per_GPa": -190, "gap_slope_with_log_volume_eV": 4.52, "least_direct_gap_slope_with_log_volume_eV": 4.97, "hydrostatic_bulk_modulus_GPa": 23.8}, "ground_state": {"method": "r²SCAN", "program": "dft", "energy_above_hull_meV_per_atom": 83, "band_gap_eV": 1.9, "magnetic_order": "none"}, "notes_on_the_results": {"notes": ["With 2% less and more volume (steps of 0.02 in ln V), and the shape and atoms relaxed, the pressure changes by +0.55 and −0.40 GPa, which is a bulk modulus of 23.8 GPa. Each 1% of volume changes a by 0.85%, b by 0.39% and c by −0.03%, and the angles too.", "The r²SCAN gap changes by −89 meV when squeezed and by +92 meV when stretched, so dE/d ln V is 4.52 eV and dE/dP is −189.7 meV per GPa.", "The least direct gap changes by −99 meV when squeezed and by +100 meV when stretched, so its dE/d ln V is 4.97 eV and its dE/dP is −208.8 meV per GPa.", "In this method a strain lowers the structure's energy, so it is mechanically unstable, and these results are for it with its symmetry kept."]}, "run_times": {"this_property": ["r²SCAN relaxation in a fixed cell, 9 runs (20 atoms, 150 k-points): from 18 s (2 steps) to 75 s (8 steps) on 16 vCPUs (Intel Xeon), summing to 6.2 min.", "r²SCAN single point with band energies, 3 runs (20 atoms, 36 k-points, bands at 63 k-points): 8 to 34 s each on 16 vCPUs (Intel Xeon), summing to 52 s.", "Together these used 1.9 vCPU-hours."]}}